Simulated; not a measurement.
{"material": "amorphous Sm₀.₆Ta₀.₄O₁.₉ on InP", "family": "amorphous insulators on silicon, germanium and other cubic channels", "design": {"channel": "InP", "host": "Sm", "guest": "Ta", "share": 0.4, "nitrogen": 0}, "what": "one periodic stack of amorphous Sm₀.₆Ta₀.₄O₁.₉ and InP(001), with two interfaces", "formula": "In48Sm28Ta18O99P40", "method": "A stack is periodic, with two abrupt interfaces on InP(001), and has no native oxide, interlayer, hydrogen or fixed charge. Both of the channel's faces end in In. The insulator has just enough extra anions to take the electrons of the faces' cut bonds. The insulator was melted and quenched between the faces by the learned potential PET-MAD, with every mass set to 25 u, under restraints that keep the channel whole, its back bonds free of anions, the anions apart and the film unpolarised. Then r²SCAN relaxed it for up to about eight steps at one k-point, with the channel's inner planes held, and lined up the two sides by the potentials at their atoms. The insulator's edges are medians over 6 cells of the glass alone, which PET-MAD quenched and r²SCAN relaxed. They are from PBE0 with 1/ε∞ of exact exchange, in one snapshot of PET-MAD's zero-point and 300 K vibrations. The channel's edges are HSE06's at r²SCAN's lattice, with the valence edge raised as spin–orbit coupling raises r²SCAN's. The code is our DFT code, but for the channel's lattice and spin–orbit shift and the glass's ε∞, which are VASP's.", "check_against_measurements": {"summary": "This method failed its check, against internal photoemission from one group on 12 channels and photoemission from seven groups on silicon. Between channels, a change in the insulator's conduction edge over the channel's valence edge was 0.68 eV off (root mean square), where 0.5 was allowed and predicting no change gives 0.70. A change of insulator was 0.69 eV off for electrons, against 0.64, and 0.87 for holes, against 0.92. Without silica, both were about twice as far off as predicting no change. Against internal photoemission, the conduction edges of insulators other than silica lay 0.5 eV too low on silicon, on average, and 0.5 eV too high on germanium. Barriers for holes were 0.7 eV too high on average, and Al₂O₃'s and HfO₂'s on silicon 0.9 to 2.3 eV too high. Nine of the alloy channels weren't compared, SiGe among them. The channel's gap, which the barrier for electrons subtracts, is unchecked, as are the density, the permittivity and the bonds.", "properties": {}}, "known_limit": "Where our DFT code holds a lanthanide's 4f shell in the core, it uses pslibrary's PAW files with an added f projector. That projector was set by agreement with VASP, so a repeat in VASP isn't wholly independent.", "caveats": ["The potential feels no long-range field, and it sets where the ions near the interface end up, and so the interface's dipole. Melting eight pairs again in r²SCAN moved their mean barriers by up to 0.7 eV, and the standard errors leave that out.", "A stack has a gap if r²SCAN gives it over 0.3 eV at its one k-point. The others are averaged in, and the mean is unsound if they are the majority.", "The learned potential treated Sm as Y. DFT has Sm with its 4f shell in the core, so the edges leave out any 4f levels.", "By our own rule, a cell is partly crystallised if its cations' strongest Bragg peak is over half a perfect crystal's. Glassy ones have 0.15 to 0.4 of it, and some lie between.", "The hybrid's gaps of these glasses can miss those of real films by about 2 eV either way. Silica's is 9.9 eV against a measured 8.9 (Afanas'ev and Stesmans, 2000)."], "this_stack": {"electron_barrier_ev": 2.677, "hole_barrier_ev": 1.823, "r2scan_gap_at_one_k_point_ev": 1.742}, "mean_of_all_stacks": {"electron_barrier_ev": 2.298, "hole_barrier_ev": 2.203, "percent_with_a_gap": 100.0}, "partly_crystallised": false, "strongest_bragg_peak_of_the_cations": 0.208, "mean_atom_of_the_channel_faces": {"bonds_to_insulator_anions": 2.375, "bonds_to_insulator_cations": 0.125, "bonds_along_the_face": 0.0, "share_with_under_four_bonds": 0.0}, "largest_force_left_ev_angstrom": 0.235, "quench_ps": 13.8, "structure_from_learned_potential": {"lattice_angstrom": [[11.81, 0.0, 0.0], [0.0, 11.81, 0.0], [0.0, 0.0, 31.553]], "sites_fractional": [["In", 0.9859, 0.9883, 0.4567], ["In", 0.2229, 0.203, 0.4804], ["In", 0.0264, 0.5319, 0.4693], ["In", 0.2799, 0.753, 0.4746], ["In", 0.508, 0.9885, 0.4833], ["In", 0.7373, 0.2367, 0.4586], ["In", 0.5183, 0.5129, 0.4615], ["In", 0.7218, 0.7389, 0.47], ["P", 0.1283, 0.3676, 0.4306], ["P", 0.3745, 0.114, 0.43], ["P", 0.133, 0.8649, 0.4236], ["P", 0.3781, 0.625, 0.4196], ["P", 0.6269, 0.3749, 0.4158], ["P", 0.8766, 0.1301, 0.4138], ["P", 0.624, 0.8826, 0.4234], ["P", 0.8735, 0.6288, 0.4249], ["In", 0.0089, 0.2608, 0.3742], ["In", 0.2513, 0.0004, 0.3767], ["In", 0.0009, 0.7493, 0.3751], ["In", 0.2493, 0.4955, 0.3767], ["In", 0.4897, 0.2423, 0.3763], ["In", 0.7472, 0.9963, 0.373], ["In", 0.5024, 0.7542, 0.3748], ["In", 0.7559, 0.5041, 0.3734], ["P", 0.125, 0.125, 0.3275], ["P", 0.375, 0.375, 0.3275], ["P", 0.125, 0.625, 0.3275], ["P", 0.375, 0.875, 0.3275], ["P", 0.625, 0.125, 0.3275], ["P", 0.875, 0.375, 0.3275], ["P", 0.625, 0.625, 0.3275], ["P", 0.875, 0.875, 0.3275], ["In", 0.0, 0.0, 0.2807], ["In", 0.25, 0.25, 0.2807], ["In", 0.0, 0.5, 0.2807], ["In", 0.25, 0.75, 0.2807], ["In", 0.5, 0.0, 0.2807], ["In", 0.75, 0.25, 0.2807], ["In", 0.5, 0.5, 0.2807], ["In", 0.75, 0.75, 0.2807], ["P", 0.125, 0.375, 0.2339], ["P", 0.375, 0.125, 0.2339], ["P", 0.125, 0.875, 0.2339], ["P", 0.375, 0.625, 0.2339], ["P", 0.625, 0.375, 0.2339], ["P", 0.875, 0.125, 0.2339], ["P", 0.625, 0.875, 0.2339], ["P", 0.875, 0.625, 0.2339], ["In", 0.0, 0.25, 0.1871], ["In", 0.25, 0.0, 0.1871], ["In", 0.0, 0.75, 0.1871], ["In", 0.25, 0.5, 0.1871], ["In", 0.5, 0.25, 0.1871], ["In", 0.75, 0.0, 0.1871], ["In", 0.5, 0.75, 0.1871], ["In", 0.75, 0.5, 0.1871], ["P", 0.125, 0.125, 0.1404], ["P", 0.375, 0.375, 0.1404], ["P", 0.125, 0.625, 0.1404], ["P", 0.375, 0.875, 0.1404], ["P", 0.625, 0.125, 0.1404], ["P", 0.875, 0.375, 0.1404], ["P", 0.625, 0.625, 0.1404], ["P", 0.875, 0.875, 0.1404], ["In", 0.998, 0.008, 0.092], ["In", 0.2479, 0.2519, 0.0913], ["In", 0.003, 0.5045, 0.0897], ["In", 0.2473, 0.7505, 0.0936], ["In", 0.4991, 0.0016, 0.0943], ["In", 0.754, 0.2471, 0.0939], ["In", 0.5056, 0.4959, 0.0936], ["In", 0.7554, 0.7456, 0.0937], ["P", 0.1442, 0.3894, 0.0392], ["P", 0.3775, 0.1235, 0.0447], ["P", 0.1334, 0.8859, 0.0465], ["P", 0.3783, 0.6246, 0.0485], ["P", 0.641, 0.3778, 0.0467], ["P", 0.8796, 0.1401, 0.0414], ["P", 0.6342, 0.8826, 0.0505], ["P", 0.8755, 0.6293, 0.042], ["In", 0.9898, 0.2968, 0.9957], ["In", 0.2733, 0.9866, 0.9957], ["In", 0.987, 0.7861, 0.0024], ["In", 0.3096, 0.488, 0.9914], ["In", 0.511, 0.2547, 0.0047], ["In", 0.7635, 0.9934, 0.0002], ["In", 0.5195, 0.7446, 0.0088], ["In", 0.7489, 0.5005, 0.9904], ["O", 0.1342, 0.5681, 0.8809], ["O", 0.0788, 0.6081, 0.6211], ["O", 0.2254, 0.2936, 0.7452], ["O", 0.9044, 0.6067, 0.7995], ["O", 0.5011, 0.4086, 0.5146], ["O", 0.5197, 0.1781, 0.587], ["Sm", 0.1806, 0.6296, 0.5596], ["Sm", 0.2118, 0.5428, 0.6632], ["Sm", 0.8744, 0.3862, 0.5731], ["O", 0.999, 0.2374, 0.9365], ["O", 0.3971, 0.5022, 0.6729], ["O", 0.6135, 0.514, 0.6671], ["O", 0.0001, 0.3711, 0.7703], ["Sm", 0.2829, 0.8603, 0.6741], ["O", 0.9911, 0.2225, 0.7067], ["O", 0.3972, 0.8534, 0.9713], ["O", 0.8104, 0.7697, 0.5311], ["Sm", 0.7131, 0.9285, 0.7984], ["O", 0.5515, 0.1876, 0.8611], ["Sm", 0.624, 0.0902, 0.7128], ["O", 0.8244, 0.4072, 0.6957], ["O", 0.6066, 0.0945, 0.7817], ["Sm", 0.9145, 0.2188, 0.7951], ["O", 0.7858, 0.5538, 0.5785], ["O", 0.3118, 0.2122, 0.8541], ["Sm", 0.9871, 0.5869, 0.9258], ["O", 0.0864, 0.5111, 0.7159], ["O", 0.9181, 0.4471, 0.9665], ["Ta", 0.2855, 0.5089, 0.8838], ["O", 0.6706, 0.9813, 0.8638], ["Ta", 0.8273, 0.2325, 0.6804], ["O", 0.3519, 0.573, 0.5312], ["O", 0.5259, 0.8854, 0.7934], ["O", 0.4494, 0.452, 0.8749], ["O", 0.8586, 0.0377, 0.8137], ["O", 0.9065, 0.5012, 0.8711], ["Sm", 0.9947, 0.6912, 0.7442], ["O", 0.829, 0.6765, 0.9049], ["Sm", 0.5079, 0.3264, 0.6543], ["O", 0.4303, 0.3784, 0.9683], ["O", 0.2107, 0.0907, 0.5838], ["O", 0.9753, 0.5449, 0.5374], ["Sm", 0.9375, 0.139, 0.5379], ["O", 0.4357, 0.823, 0.4932], ["Sm", 0.64, 0.2761, 0.7941], ["O", 0.3274, 0.8072, 0.7735], ["Ta", 0.3661, 0.4247, 0.5507], ["O", 0.5848, 0.744, 0.6801], ["O", 0.389, 0.9482, 0.6188], ["O", 0.4659, 0.4302, 0.5957], ["Sm", 0.0465, 0.4776, 0.8238], ["O", 0.8791, 0.7121, 0.6237], ["O", 0.1861, 0.0092, 0.6973], ["O", 0.2906, 0.2809, 0.5366], ["O", 0.7649, 0.2241, 0.7435], ["O", 0.8307, 0.0699, 0.6864], ["Ta", 0.7739, 0.9346, 0.556], ["O", 0.9753, 0.8689, 0.7681], ["O", 0.3454, 0.6174, 0.8361], ["Sm", 0.4632, 0.0435, 0.8218], ["Sm", 0.4349, 0.817, 0.5629], ["O", 0.3918, 0.7289, 0.7012], ["Sm", 0.4285, 0.2832, 0.904], ["O", 0.5284, 0.1708, 0.947], ["O", 0.2321, 0.4147, 0.8242], ["O", 0.3452, 0.207, 0.6358], ["Sm", 0.1199, 0.8895, 0.9019], ["O", 0.3376, 0.5827, 0.9336], ["O", 0.4868, 0.2144, 0.7078], ["Ta", 0.4242, 0.8462, 0.9115], ["Ta", 0.6484, 0.2095, 0.5541], ["O", 0.6507, 0.4589, 0.7607], ["Sm", 0.5687, 0.5551, 0.916], ["Sm", 0.0081, 0.0113, 0.7152], ["Ta", 0.8946, 0.6689, 0.5655], ["O", 0.5448, 0.6759, 0.7622], ["O", 0.0672, 0.7441, 0.9459], ["O", 0.7803, 0.2942, 0.8338], ["Sm", 0.8513, 0.3268, 0.8979], ["O", 0.5343, 0.6729, 0.5982], ["O", 0.1492, 0.6376, 0.4906], ["Ta", 0.7214, 0.5148, 0.7114], ["O", 0.6996, 0.4343, 0.9309], ["Sm", 0.1707, 0.2788, 0.6007], ["Ta", 0.5078, 0.8173, 0.7374], ["Ta", 0.6308, 0.0937, 0.9058], ["Ta", 0.2456, 0.74, 0.8146], ["O", 0.0946, 0.0488, 0.8599], ["Sm", 0.7589, 0.809, 0.6721], ["O", 0.6264, 0.9225, 0.5324], ["O", 0.8483, 0.9906, 0.4984], ["O", 0.4576, 0.9888, 0.8918], ["O", 0.6798, 0.3531, 0.5767], ["O", 0.1401, 0.6454, 0.7883], ["Ta", 0.0387, 0.7604, 0.6409], ["O", 0.253, 0.803, 0.5432], ["O", 0.2043, 0.0241, 0.939], ["O", 0.7603, 0.1696, 0.9158], ["O", 0.7369, 0.8865, 0.6095], ["O", 0.048, 0.0826, 0.7779], ["O", 0.095, 0.0813, 0.5014], ["Ta", 0.0039, 0.9654, 0.8187], ["O", 0.4533, 0.3569, 0.7936], ["O", 0.406, 0.025, 0.5385], ["Sm", 0.7853, 0.8604, 0.9034], ["O", 0.9423, 0.9764, 0.5713], ["O", 0.2961, 0.8068, 0.8799], ["Ta", 0.088, 0.3505, 0.7201], ["O", 0.0134, 0.297, 0.852], ["O", 0.0286, 0.2873, 0.5587], ["O", 0.3287, 0.6901, 0.626], ["O", 0.8086, 0.6493, 0.7139], ["O", 0.0327, 0.7596, 0.5684], ["O", 0.1337, 0.8486, 0.8305], ["O", 0.7631, 0.7744, 0.8346], ["O", 0.6074, 0.1638, 0.4982], ["O", 0.9486, 0.836, 0.6844], ["Ta", 0.469, 0.6409, 0.6553], ["O", 0.1524, 0.356, 0.6633], ["O", 0.136, 0.723, 0.6881], ["Sm", 0.509, 0.5427, 0.8047], ["O", 0.2493, 0.3689, 0.9103], ["O", 0.6318, 0.6092, 0.4982], ["Sm", 0.1227, 0.9328, 0.56], ["O", 0.6566, 0.5593, 0.8482], ["O", 0.3492, 0.1361, 0.7793], ["O", 0.9458, 0.892, 0.8725], ["O", 0.6729, 0.2312, 0.6628], ["O", 0.6643, 0.8981, 0.7279], ["O", 0.5414, 0.7481, 0.9027], ["Sm", 0.325, 0.1276, 0.711], ["Sm", 0.6087, 0.5304, 0.5624], ["O", 0.6145, 0.6236, 0.9785], ["O", 0.1396, 0.8757, 0.6257], ["O", 0.4357, 0.9601, 0.7104], ["O", 0.7545, 0.1005, 0.5703], ["Sm", 0.1317, 0.2043, 0.8919], ["O", 0.8084, 0.2717, 0.5185], ["O", 0.8882, 0.2753, 0.6276], ["Ta", 0.3704, 0.0871, 0.5919], ["Ta", 0.8031, 0.6239, 0.8466], ["Ta", 0.3136, 0.2886, 0.8006], ["O", 0.2339, 0.4555, 0.5885], ["O", 0.871, 0.883, 0.9694], ["O", 0.6634, 0.9706, 0.9464]]}, "structure_after_r2scan": {"lattice_angstrom": [[11.81, 0.0, 0.0], [0.0, 11.81, 0.0], [0.0, 0.0, 31.553]], "sites_fractional": [["In", 0.9772, 0.9662, 0.4517], ["In", 0.2126, 0.1925, 0.4768], ["In", 0.0173, 0.5308, 0.4677], ["In", 0.2719, 0.7541, 0.4697], ["In", 0.5016, 0.9915, 0.4745], ["In", 0.7215, 0.2433, 0.452], ["In", 0.4973, 0.5054, 0.4681], ["In", 0.6941, 0.7555, 0.4765], ["P", 0.123, 0.3649, 0.4307], ["P", 0.3661, 0.1153, 0.4261], ["P", 0.1305, 0.8585, 0.4187], ["P", 0.3739, 0.6203, 0.4185], ["P", 0.6108, 0.3855, 0.4146], ["P", 0.8752, 0.1311, 0.4167], ["P", 0.6196, 0.8817, 0.4187], ["P", 0.8609, 0.6338, 0.4272], ["In", 0.0065, 0.2583, 0.3742], ["In", 0.2487, 0.9986, 0.3746], ["In", 0.9916, 0.7395, 0.3746], ["In", 0.2456, 0.4914, 0.3768], ["In", 0.4864, 0.2416, 0.3751], ["In", 0.7482, 0.9971, 0.3726], ["In", 0.4992, 0.7489, 0.3743], ["In", 0.7546, 0.5061, 0.3745], ["P", 0.125, 0.125, 0.3275], ["P", 0.375, 0.375, 0.3275], ["P", 0.125, 0.625, 0.3275], ["P", 0.375, 0.875, 0.3275], ["P", 0.625, 0.125, 0.3275], ["P", 0.875, 0.375, 0.3275], ["P", 0.625, 0.625, 0.3275], ["P", 0.875, 0.875, 0.3275], ["In", 0.0, 0.0, 0.2807], ["In", 0.25, 0.25, 0.2807], ["In", 0.0, 0.5, 0.2807], ["In", 0.25, 0.75, 0.2807], ["In", 0.5, 0.0, 0.2807], ["In", 0.75, 0.25, 0.2807], ["In", 0.5, 0.5, 0.2807], ["In", 0.75, 0.75, 0.2807], ["P", 0.125, 0.375, 0.2339], ["P", 0.375, 0.125, 0.2339], ["P", 0.125, 0.875, 0.2339], ["P", 0.375, 0.625, 0.2339], ["P", 0.625, 0.375, 0.2339], ["P", 0.875, 0.125, 0.2339], ["P", 0.625, 0.875, 0.2339], ["P", 0.875, 0.625, 0.2339], ["In", 0.0, 0.25, 0.1871], ["In", 0.25, 0.0, 0.1871], ["In", 0.0, 0.75, 0.1871], ["In", 0.25, 0.5, 0.1871], ["In", 0.5, 0.25, 0.1871], ["In", 0.75, 0.0, 0.1871], ["In", 0.5, 0.75, 0.1871], ["In", 0.75, 0.5, 0.1871], ["P", 0.125, 0.125, 0.1404], ["P", 0.375, 0.375, 0.1404], ["P", 0.125, 0.625, 0.1404], ["P", 0.375, 0.875, 0.1404], ["P", 0.625, 0.125, 0.1404], ["P", 0.875, 0.375, 0.1404], ["P", 0.625, 0.625, 0.1404], ["P", 0.875, 0.875, 0.1404], ["In", 0.9977, 0.0069, 0.0928], ["In", 0.2484, 0.2515, 0.0917], ["In", 0.0033, 0.5036, 0.0901], ["In", 0.2469, 0.7501, 0.0939], ["In", 0.4979, 0.0022, 0.0949], ["In", 0.7546, 0.2453, 0.0952], ["In", 0.5019, 0.4986, 0.094], ["In", 0.7541, 0.7461, 0.0942], ["P", 0.1434, 0.3872, 0.0398], ["P", 0.3774, 0.1239, 0.0453], ["P", 0.133, 0.8867, 0.0478], ["P", 0.3738, 0.6231, 0.0483], ["P", 0.6381, 0.3761, 0.0501], ["P", 0.8752, 0.1341, 0.0427], ["P", 0.6319, 0.8826, 0.0518], ["P", 0.8723, 0.6267, 0.0437], ["In", 0.985, 0.2881, 0.0], ["In", 0.2737, 0.9851, 0.9971], ["In", 0.9814, 0.7864, 0.0066], ["In", 0.3079, 0.4831, 0.9914], ["In", 0.5148, 0.2535, 0.0058], ["In", 0.7557, 0.9927, 0.9995], ["In", 0.5169, 0.7446, 0.0106], ["In", 0.743, 0.494, 0.9944], ["O", 0.1328, 0.5686, 0.8845], ["O", 0.0735, 0.5944, 0.6183], ["O", 0.1983, 0.3074, 0.753], ["O", 0.8951, 0.5961, 0.8025], ["O", 0.5213, 0.3638, 0.5209], ["O", 0.5088, 0.1806, 0.5806], ["Sm", 0.1854, 0.6157, 0.5568], ["Sm", 0.2113, 0.5289, 0.6632], ["Sm", 0.8658, 0.3716, 0.5796], ["O", 0.991, 0.2303, 0.9403], ["O", 0.3991, 0.4914, 0.675], ["O", 0.6134, 0.5028, 0.6603], ["O", 0.9769, 0.3753, 0.7704], ["Sm", 0.2859, 0.8638, 0.6701], ["O", 0.984, 0.2051, 0.7141], ["O", 0.3909, 0.8495, 0.9726], ["O", 0.8029, 0.7559, 0.5328], ["Sm", 0.7104, 0.9089, 0.7982], ["O", 0.5488, 0.175, 0.8618], ["Sm", 0.5991, 0.0678, 0.7093], ["O", 0.8165, 0.3879, 0.6906], ["O", 0.5946, 0.0812, 0.7798], ["Sm", 0.9175, 0.2033, 0.7964], ["O", 0.7897, 0.5461, 0.5832], ["O", 0.3061, 0.1951, 0.8539], ["Sm", 0.9803, 0.5757, 0.9323], ["O", 0.0577, 0.5021, 0.7081], ["O", 0.9083, 0.4347, 0.9731], ["Ta", 0.2815, 0.5026, 0.8857], ["O", 0.662, 0.9668, 0.8648], ["Ta", 0.8258, 0.2048, 0.6817], ["O", 0.3518, 0.5163, 0.5191], ["O", 0.5174, 0.8701, 0.792], ["O", 0.4427, 0.4432, 0.8756], ["O", 0.8532, 0.0256, 0.818], ["O", 0.9028, 0.4889, 0.8748], ["Sm", 0.9826, 0.6748, 0.743], ["O", 0.8112, 0.6544, 0.9095], ["Sm", 0.5217, 0.3131, 0.6466], ["O", 0.4364, 0.3798, 0.9701], ["O", 0.1974, 0.0783, 0.581], ["O", 0.9705, 0.5343, 0.5347], ["Sm", 0.9145, 0.1392, 0.5213], ["O", 0.4297, 0.8253, 0.4843], ["Sm", 0.635, 0.2637, 0.7936], ["O", 0.3194, 0.7941, 0.7724], ["Ta", 0.3596, 0.3882, 0.5526], ["O", 0.5812, 0.7278, 0.6787], ["O", 0.3859, 0.9537, 0.6124], ["O", 0.4544, 0.4343, 0.5959], ["Sm", 0.0432, 0.4689, 0.8269], ["O", 0.8802, 0.7149, 0.621], ["O", 0.1861, 0.0145, 0.6939], ["O", 0.2967, 0.2429, 0.5347], ["O", 0.7637, 0.2064, 0.7408], ["O", 0.8356, 0.0435, 0.6844], ["Ta", 0.7645, 0.9378, 0.5528], ["O", 0.9521, 0.8531, 0.7712], ["O", 0.3398, 0.6099, 0.8376], ["Sm", 0.4448, 0.0305, 0.819], ["Sm", 0.4493, 0.8245, 0.5562], ["O", 0.3861, 0.7173, 0.6983], ["Sm", 0.4237, 0.2723, 0.9057], ["O", 0.5279, 0.1622, 0.9496], ["O", 0.2328, 0.4082, 0.8312], ["O", 0.3341, 0.2091, 0.6267], ["Sm", 0.1181, 0.8732, 0.9049], ["O", 0.3418, 0.5786, 0.9348], ["O", 0.4726, 0.2069, 0.7014], ["Ta", 0.4229, 0.8407, 0.9131], ["Ta", 0.6231, 0.2293, 0.5428], ["O", 0.6447, 0.4428, 0.7552], ["Sm", 0.5616, 0.5462, 0.9198], ["Sm", 0.008, 0.9918, 0.7165], ["Ta", 0.8948, 0.6587, 0.5637], ["O", 0.5427, 0.6602, 0.7596], ["O", 0.063, 0.7355, 0.9523], ["O", 0.7768, 0.2796, 0.8352], ["Sm", 0.8399, 0.3117, 0.902], ["O", 0.5281, 0.6718, 0.5973], ["O", 0.1462, 0.6331, 0.4871], ["Ta", 0.7163, 0.4989, 0.7066], ["O", 0.6917, 0.4178, 0.9364], ["Sm", 0.1349, 0.2524, 0.6043], ["Ta", 0.504, 0.8011, 0.7356], ["Ta", 0.6217, 0.0782, 0.9064], ["Ta", 0.2401, 0.7269, 0.814], ["O", 0.0798, 0.0318, 0.8641], ["Sm", 0.7561, 0.8052, 0.6692], ["O", 0.6238, 0.8937, 0.5231], ["O", 0.8373, 0.9543, 0.4908], ["O", 0.4513, 0.9843, 0.8932], ["O", 0.6739, 0.3381, 0.585], ["O", 0.1382, 0.6288, 0.7872], ["Ta", 0.0396, 0.7476, 0.6395], ["O", 0.2584, 0.7917, 0.5391], ["O", 0.2027, 0.0222, 0.9406], ["O", 0.7564, 0.1441, 0.9191], ["O", 0.7205, 0.89, 0.6056], ["O", 0.0501, 0.0579, 0.7813], ["O", 0.0876, 0.0684, 0.495], ["Ta", 0.9934, 0.9456, 0.8218], ["O", 0.4429, 0.3434, 0.7938], ["O", 0.4055, 0.0206, 0.5321], ["Sm", 0.771, 0.8424, 0.9069], ["O", 0.9258, 0.9822, 0.5643], ["O", 0.2983, 0.8006, 0.8799], ["Ta", 0.0634, 0.3477, 0.7217], ["O", 0.015, 0.2837, 0.8522], ["O", 0.0127, 0.2746, 0.551], ["O", 0.3202, 0.6647, 0.6232], ["O", 0.8017, 0.6318, 0.7116], ["O", 0.033, 0.7482, 0.5652], ["O", 0.1279, 0.8333, 0.8306], ["O", 0.7477, 0.7539, 0.8383], ["O", 0.5974, 0.1546, 0.488], ["O", 0.9505, 0.815, 0.686], ["Ta", 0.4636, 0.6287, 0.6537], ["O", 0.1637, 0.3248, 0.6712], ["O", 0.1397, 0.7117, 0.6855], ["Sm", 0.502, 0.5297, 0.8046], ["O", 0.2457, 0.3655, 0.9154], ["O", 0.6076, 0.612, 0.5011], ["Sm", 0.1135, 0.9235, 0.5532], ["O", 0.6533, 0.5337, 0.8488], ["O", 0.333, 0.1378, 0.7741], ["O", 0.9395, 0.8651, 0.874], ["O", 0.6784, 0.2001, 0.6592], ["O", 0.6584, 0.8797, 0.7276], ["O", 0.5434, 0.7454, 0.9054], ["Sm", 0.2894, 0.1706, 0.7034], ["Sm", 0.609, 0.5256, 0.5657], ["O", 0.6138, 0.6211, 0.9829], ["O", 0.1276, 0.8713, 0.6232], ["O", 0.4413, 0.9411, 0.7071], ["O", 0.7274, 0.0976, 0.5557], ["Sm", 0.1291, 0.188, 0.8968], ["O", 0.7776, 0.2878, 0.5149], ["O", 0.9214, 0.2539, 0.6331], ["Ta", 0.3591, 0.0896, 0.5834], ["Ta", 0.7951, 0.606, 0.8496], ["Ta", 0.3023, 0.2792, 0.8025], ["O", 0.226, 0.4258, 0.5852], ["O", 0.8663, 0.8801, 0.9721], ["O", 0.646, 0.9559, 0.9491]]}, "definitions": "The barrier for holes is the channel's valence edge less the insulator's, and that for electrons is the insulator's conduction edge less the channel's. By our own rule, the glass's valence edge passes over one filled level for every 20 anions, which in oxides usually puts it 0.2 to 0.7 eV under the highest, and with nitrogen can put it further. Its conduction edge passes over up to as many empty levels that are spread over fewer than ten atoms.", "run_times": ["r²SCAN and HSE06 on the channel's crystal in our DFT code (8 atoms): 28 s on 16 vCPUs (AMD EPYC).", "melt, quench and vibrations of the glass with PET-MAD, 6 runs (93 atoms): 1,386 to 1,501 s each on 4 vCPUs (AMD EPYC).", "r²SCAN relaxation of the glass in our DFT code, 6 runs (93 atoms): 155 to 933 s each on 16 vCPUs (AMD EPYC, Intel Xeon).", "levels of the glass in our DFT code, once with HSE06 and twice with dielectric-dependent PBE0, 6 runs (93 atoms): 198 to 243 s each on 16 vCPUs (AMD EPYC).", "melt and quench of the insulator on the channel with PET-MAD, 10 runs (233 atoms): 555 to 1,414 s each on 16 vCPUs (AMD EPYC, Intel Xeon).", "r²SCAN relaxation of the stack in our DFT code, 10 runs (233 atoms): 257 to 367 s each on 16 vCPUs (AMD EPYC)."]}